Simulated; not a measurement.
{"formula": "Pu2H2I3Br", "space_group": "P3m1", "property": "electric field gradients and quadrupole couplings", "method": {"name": "r²SCAN+rVV10", "program": "dft", "known_error": "In our tests on 74 crystals, none a known magnet or with a U, 83 quadrupole couplings lay typically 10% from the measured ones, but small ones can be far off, and in four salts with nearly degenerate d orbitals Fe's Mössbauer splittings were mostly 1.6 to 3 times too large."}, "notes": ["The gradients are for atoms at rest. Vzz is the tensor's principal value of largest size. A coupling is the size of eQVzz/h, for the isotope's tabulated quadrupole moment Q (Stone, IAEA, INDC(NDS)-0833, 2021). A site's number counts its element's sites in the structure's order.", "Spin–orbit coupling is left out, which can move the gradients at and beside Pu and I. In our tests it moved some heavy elements' by next to nothing, and Bi's in Bi₂Se₃ by over half.", "The gradients are those of the magnetic state, whose order, uneven filling of the orbitals or slight distortion can give a site a gradient or an asymmetry that the structure's symmetry forbids. Where it makes a site's atoms differ, the largest is given. An NQR line leaves out the hyperfine field of that order, which would split it.", "Our tests had no ²H.", "The remaining notes are on the crystal's structure and ground state.", "A partly filled 5f shell has several states in r²SCAN, and a calculation can end in one that is up to 0.1 eV per atom above the lowest, with another gap and another ranking of the magnetic orders.", "r²SCAN puts the filled 5f levels of plutonium too high and the empty ones too low, so the real gap may be much wider than r²SCAN's, as it was by 1.5 to 2 eV in our tests of three dioxides.", "With spin–orbit coupling a gap in r²SCAN+rVV10 is usually too narrow, so it needn't be nearer the real one than the gap without.", "r²SCAN+rVV10 can choose the wrong magnetic order, or give one to a crystal that really has none."], "caution": "Some of these results are doubtful; see the notes after them.", "values": {"sites": {"Pu1": {"Vzz_1e21_V_per_m2": null}, "Pu2": {"Vzz_1e21_V_per_m2": null}, "H1": {"Vzz_1e21_V_per_m2": -0.41, "asymmetry": 0.03, "isotope": "2H", "quadrupole_coupling_size_MHz": 0.029, "highest_NQR_line_MHz": 0.022}, "H2": {"Vzz_1e21_V_per_m2": -0.41, "asymmetry": 0.0, "isotope": "2H", "quadrupole_coupling_size_MHz": 0.028, "highest_NQR_line_MHz": 0.021}, "I1": {"Vzz_1e21_V_per_m2": 9.52, "asymmetry": 0.15, "isotope": "127I", "quadrupole_coupling_size_MHz": 158, "highest_NQR_line_MHz": 47.3}, "I2": {"Vzz_1e21_V_per_m2": 9.77, "asymmetry": 0.14, "isotope": "127I", "quadrupole_coupling_size_MHz": 163, "highest_NQR_line_MHz": 48.6}, "I3": {"Vzz_1e21_V_per_m2": 8.95, "asymmetry": 0.33, "isotope": "127I", "quadrupole_coupling_size_MHz": 149, "highest_NQR_line_MHz": 43.8}, "Br": {"Vzz_1e21_V_per_m2": 3.66, "asymmetry": 0.17, "Vzz_axis": "at 48° to its shortest bond (to Pu)", "isotope": "79Br", "quadrupole_coupling_size_MHz": 27.3, "highest_NQR_line_MHz": 13.7}}}, "structure": {"cell": {"a": 4.038, "c": 15.087}, "sites": [["Pu", "1a", 0, 0, 0], ["Pu", "1a", 0, 0, 0.4845], ["H", "1b", "1/3", "2/3", 0.487], ["H", "1c", "2/3", "1/3", 0.9999], ["I", "1b", "1/3", "2/3", 0.1431], ["I", "1b", "1/3", "2/3", 0.8568], ["I", "1c", "2/3", "1/3", 0.6283], ["Br", "1c", "2/3", "1/3", 0.3593]], "relaxed_in": "r²SCAN+rVV10", "starting_structure": "a calculated one from the Open Quantum Materials Database"}, "ground_state": {"method": "r²SCAN+rVV10", "program": "dft", "energy_above_hull_meV_per_atom": 2, "magnetic_order": "antiferromagnetic"}, "notes_on_the_results": {"notes": ["In 10²¹ V/m², Vzz comes out as −12.7 (asymmetry 0.03) at Pu1 and +18.8 (asymmetry 0.28) at Pu2. That isn't given as a value, since the f shell may be partly filled, and this calculation can't be relied on for which of its orbitals are filled.", "By Löwdin's projections, Br's p orbital along the axis of Vzz holds 1.74 electrons, and the two across it 1.75 each on average. These counts move charge from anions to cations, so they compare only between sites with like neighbours, and to about 0.03 electron. In our tests an imbalance of under 0.2 electron followed the gradient poorly.", "The remaining notes are on the crystal's structure and ground state.", "The ground state's moments on plutonium are the spins alone, without the orbital moments that spin–orbit coupling brings. The real moments on plutonium, and their order, may be quite different, or they may vanish.", "In its magnetic order, a distortion shifts atoms by up to 0.02 Å, which is averaged out in the structure that is given."]}, "run_times": {"this_property": ["r²SCAN+rVV10 single point with electric field gradients (16 atoms, 144 k-points, spin-polarised): 7.1 min on 16 vCPUs (Intel Xeon).", "r²SCAN+rVV10 single point (16 atoms, 144 k-points, spin-polarised): 6.3 min on 16 vCPUs (Intel Xeon).", "Together these used 3.6 vCPU-hours."]}}